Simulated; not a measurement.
{"formula": "BaSr3Zn", "space_group": "Pm-3m", "property": "relaxed structure and formation energy", "method": {"name": "r²SCAN", "program": "dft", "known_error": "On alloys and other crystals with few anions or none in our tests, it missed measured formation enthalpies by 0.05 eV per atom and volumes by 1.5% on average. Its competing phases and elements may have used any of our builds. Put on one zero, their energies agreed within 0.13 meV per atom in nine of ten, but about one magnetic run in fifty ended in another state."}, "notes": ["A learned potential took the relaxation's first steps, and DFT finished it. No distortion of lower symmetry was looked for, except any that an order of spins or orbitals brings, so the crystal may be unstable against one.", "The hull is built from a list of measured and predicted phases of these elements, in the same method. Most of those were relaxed by a learned potential and then loosely by DFT, which in a few left the potential's cell as it was.", "The states at the Fermi level are averaged over about 0.1 eV.", "The formation energy is relative to bcc Ba, fcc Sr (ferromagnetic in r²SCAN, unlike the real metal; the moments lower that metal by about 8 meV per Sr atom) and hcp Zn.", "Our list of phases has no other structure of this formula, so none was compared.", "r²SCAN can give a metal moments that are too large, or that the real one lacks, and can choose the wrong order."], "values": {"formation_energy_eV_per_atom": -0.042, "energy_above_hull_meV_per_atom": 45, "cohesive_energy_eV_per_atom": 1.82, "band_gap_eV": 0.0, "states_at_fermi_level_per_eV_per_atom": 0.56, "unenhanced_sommerfeld_coefficient_mJ_per_K2_per_mol_of_atoms": 1.33, "density_g_per_cm3": 3.0, "volume_Å3_per_atom": 51.55, "magnetic_order": "ferrimagnetic", "kind_of_order_is_decided_in_this_method": true, "net_moment_μB_per_formula_unit": 0.0, "dimensions_of_bonding": 3, "is_polar": false, "nearest_neighbours_Å": {"Sr–Zn": 3.18, "Ba–Sr": 4.5}, "neighbours": {"Ba": "12 Sr at 4.50 Å [cuboctahedron]", "Sr": "2 Zn at 3.18 Å (180° apart), 4 Ba at 4.50 Å and 8 Sr at 4.50 Å", "Zn": "6 Sr at 3.18 Å [octahedron]"}, "lowest_mixture_of_other_formulas": [{"formula": "BaSr17", "space_group": "C2/m", "share_of_atoms": 0.514, "formation_energy_eV_per_atom": -0.006, "structure_is_by_analogy": true}, {"formula": "Ba2Zn", "space_group": "I4/mmm", "share_of_atoms": 0.257, "formation_energy_eV_per_atom": -0.149, "structure_is_from": "the Materials Project"}, {"formula": "SrZn", "space_group": "Pnma", "share_of_atoms": 0.229, "formation_energy_eV_per_atom": -0.201, "structure_is_from": "the Materials Project"}], "energy_above_that_mixture_meV_per_atom": 45}, "structure": {"cell": {"a": 6.364}, "sites": [["Ba", "1a", 0, 0, 0], ["Sr", "3c", 0, 0.5, 0.5], ["Zn", "1b", 0.5, 0.5, 0.5]], "relaxed_in": "r²SCAN", "before_relaxation": {"source": "a calculated one from the Alexandria database", "space_group": "Pm-3m", "cell": {"a": 6.333}, "sites": [["Ba", "1a", 0, 0, 0], ["Sr", "3c", 0, 0.5, 0.5], ["Zn", "1b", 0.5, 0.5, 0.5]]}}, "run_times": {"relaxation_and_ground_state": ["The learned potential PET-MAD, first guess at the structure, which DFT may not use (5 atoms): 11 s on 4 vCPUs (AMD EPYC).", "r²SCAN single point, 6 runs: from 6 s (5 atoms, 128 k-points, light settings) to 43 s (10 atoms, 64 k-points, spin-polarised, light settings) on 4 vCPUs (AMD EPYC), summing to 1.9 min.", "r²SCAN single point (20 atoms, 32 k-points, spin-polarised, light settings): 15 s on 16 vCPUs (AMD EPYC).", "r²SCAN relaxation, 8 runs (spin-polarised): from 9 s (5 atoms, 500 k-points, 2 steps) to 2.4 min (20 atoms, 128 k-points, 2 steps) on 16 vCPUs, summing to 5.2 min.", "r²SCAN single point with band energies, 2 runs (5 atoms, 8×8×8 k-mesh, spin-polarised): 36 s (bands at 26 k-points) and 43 s (bands at 44 k-points) on 4 vCPUs (AMD EPYC).", "Together these used 1.7 vCPU-hours."]}}